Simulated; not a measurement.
{"formula": "GdO(NO3)", "space_group": "Aem2", "property": "electric field gradients and quadrupole couplings", "method": {"name": "r²SCAN+rVV10", "program": "dft", "known_error": "In our tests on 74 crystals, none a known magnet or with a U, 83 quadrupole couplings lay typically 10% from the measured ones, but small ones can be far off, and in four salts with nearly degenerate d orbitals Fe's Mössbauer splittings were mostly 1.6 to 3 times too large."}, "notes": ["The gradients are for atoms at rest. Vzz is the tensor's principal value of largest size. A coupling is the size of eQVzz/h, for the isotope's tabulated quadrupole moment Q (Stone, IAEA, INDC(NDS)-0833, 2021). A site's number counts its element's sites in the structure's order.", "Spin–orbit coupling is left out, which can move the gradients at and beside Gd. In our tests it moved some heavy elements' by next to nothing, and Bi's in Bi₂Se₃ by over half.", "The gradient at Gd is less sure than the known error says: in our tests on three metals, Gd's was 0.4 to 1.6 times the measured one.", "The gradients are those of the magnetic state, whose order, uneven filling of the orbitals or slight distortion can give a site a gradient or an asymmetry that the structure's symmetry forbids. Where it makes a site's atoms differ, the largest is given. An NQR line leaves out the hyperfine field of that order, which would split it.", "The remaining notes are on the crystal's structure and ground state.", "The gap in r²SCAN+rVV10 is typically 20 to 30% too narrow, by our tests.", "r²SCAN+rVV10 can choose the wrong magnetic order, or give one to a crystal that really has none."], "caution": "The crystal's structure or ground state is in some doubt; see the notes after the results.", "structure": {"cell": {"a": 9.474, "b": 5.526, "c": 5.626}, "sites": [["Gd", "4c", 0.1225, 0.25, 0], ["N", "4c", 0.3508, 0.25, 0.3798], ["O", "4a", 0, 0, 0.2404], ["O", "4c", 0.4552, 0.25, 0.4978], ["O", "8d", 0.2895, 0.0548, 0.309]], "relaxed_in": "r²SCAN+rVV10", "starting_structure": "a calculated one, made by putting other elements into a structure from the Materials Project or the Crystallography Open Database and relaxing it with the learned potential PET-OMat"}, "values": {"sites": {"Gd": {"Vzz_1e21_V_per_m2": 10.1, "asymmetry": 0.16, "isotope": "155Gd", "quadrupole_coupling_size_MHz": 309, "highest_NQR_line_MHz": 155}, "N": {"Vzz_1e21_V_per_m2": 1.21, "asymmetry": 0.58, "Vzz_axis": "along b", "isotope": "14N", "quadrupole_coupling_size_MHz": 0.6, "highest_NQR_line_MHz": 0.536}, "O1": {"Vzz_1e21_V_per_m2": -0.91, "asymmetry": 0.34, "isotope": "17O", "quadrupole_coupling_size_MHz": 0.563, "highest_NQR_line_MHz": 0.165}, "O2": {"Vzz_1e21_V_per_m2": -22.9, "asymmetry": 0.57, "isotope": "17O", "quadrupole_coupling_size_MHz": 14.2, "highest_NQR_line_MHz": 4.03}, "O3": {"Vzz_1e21_V_per_m2": 22.6, "asymmetry": 0.6, "isotope": "17O", "quadrupole_coupling_size_MHz": 14.0, "highest_NQR_line_MHz": 3.96}}}, "ground_state": {"method": "r²SCAN+rVV10", "program": "dft", "energy_above_hull_meV_per_atom": 0, "magnetic_order": "antiferromagnetic"}, "notes_on_the_results": {"notes": ["By Löwdin's projections, N's p orbital along the axis of Vzz holds 0.98 electrons, and the two across it 1.07 each on average. These counts move charge from anions to cations, so they compare only between sites with like neighbours, and to about 0.03 electron. In our tests an imbalance of under 0.2 electron followed the gradient poorly.", "The remaining notes are on the crystal's structure and ground state.", "The crystal's relaxation moved far from the starting structure."]}, "run_times": {"this_property": ["r²SCAN+rVV10 single point with electric field gradients (12 atoms, 256 k-points, spin-polarised): 62 s on 16 vCPUs (Intel Xeon).", "r²SCAN+rVV10 single point (12 atoms, 256 k-points, spin-polarised): 55 s on 16 vCPUs (AMD EPYC).", "Together these used 31 vCPU-minutes."]}}